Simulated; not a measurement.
{"formula": "PrMnSi", "space_group": "P4/nmm", "property": "relaxed structure and formation energy", "method": {"name": "r²SCAN", "program": "our DFT code", "known_error": "On magnetic metals in our tests, it missed measured formation enthalpies by 0.08 eV per atom and volumes by 2% on average. Its competing phases and elements may have used one too. Put on one zero, their energies agreed within 0.13 meV per atom in nine of ten, but about one magnetic run in fifty ended in another state."}, "notes": ["A learned potential took the relaxation's first steps, and DFT finished it. No distortion of lower symmetry was looked for, except any that an order of spins or orbitals brings, so the crystal may be unstable against one.", "The hull is built from a list of measured and predicted phases of these elements, in the same method. Most of those were relaxed by a learned potential and then loosely by DFT, which in a few left the potential's cell as it was.", "The states at the Fermi level are averaged over about 0.1 eV.", "The formation energy is relative to double hcp Pr, antiferromagnetic δ-Mn (lower in r²SCAN than its usual form) and diamond Si.", "Pr is calculated as trivalent, with its 4f electrons held in the core, so their moment and levels are left out. Its PAW file is pslibrary's, regenerated with an added f projector that was set by agreement with VASP.", "Holding 4f in the core leaves false steps in formation energy from one lanthanide to the next. The energy above the hull mostly cancels these steps. A frozen 4f shell overstates the lanthanides' contraction. In our r²SCAN tests against measured cells, insulators' volumes were typically 2% too large with Pr or Nd and 1 to 2% too small with Dy to Tm, against 0.5% too large with Y, La or Lu.", "r²SCAN can give a metal moments that are too large, or that the real one lacks, and can choose the wrong order.", "r²SCAN's large moments on Mn made several metals' volumes over 5% too large in our tests."], "structure": {"origin_choice": 2, "cell": {"a": 4.167, "c": 7.403}, "sites": [["Pr", "2c", 0.25, 0.25, 0.3392], ["Mn", "2a", 0.75, 0.25, 0], ["Si", "2c", 0.25, 0.25, 0.7965]], "relaxed_in": "r²SCAN", "before_relaxation": {"source": "a calculated one from the Materials Project", "space_group": "P4/nmm", "origin_choice": 2, "cell": {"a": 3.985, "c": 7.647}, "sites": [["Pr", "2c", 0.25, 0.25, 0.3248], ["Mn", "2a", 0.75, 0.25, 0], ["Si", "2c", 0.25, 0.25, 0.8205]]}}, "values": {"formation_energy_eV_per_atom": -0.602, "energy_above_hull_meV_per_atom": 0, "band_gap_eV": 0.0, "states_at_fermi_level_per_eV_per_atom": 0.54, "unenhanced_sommerfeld_coefficient_mJ_per_K2_per_mol_of_atoms": 1.28, "density_g_per_cm3": 5.78, "volume_Å3_per_atom": 21.43, "magnetic_order_without_4f_moments": "ferrimagnetic", "kind_of_order_is_decided_in_this_method": true, "net_moment_without_4f_moments_μB_per_formula_unit": 0.66, "dimensions_of_bonding": 3, "is_polar": false, "nearest_neighbours_Å": {"Mn–Si": 2.57, "Pr–Si": 3.11}, "neighbours": {"Pr": "5 Si (4 at 3.11 and 1 at 3.39 Å), 4 Mn at 3.26 Å and 4 Pr at 3.79 Å [1 more Si at 4.02 Å]", "Mn": "4 Si at 2.57 Å, 4 Mn at 2.95 Å and 4 Pr at 3.26 Å", "Si": "4 Mn at 2.57 Å and 5 Pr (4 at 3.11 and 1 at 3.39 Å) [1 more Pr at 4.02 Å]"}, "lowest_mixture_of_other_formulas": [{"formula": "Pr4Si3", "space_group": "I-43d", "share_of_atoms": 0.467, "formation_energy_eV_per_atom": -0.734, "structure_is_by_analogy": true}, {"formula": "PrMn2Si2", "space_group": "I4/mmm", "share_of_atoms": 0.333, "formation_energy_eV_per_atom": -0.613, "structure_is_from": "the Materials Project"}, {"formula": "Mn", "share_of_atoms": 0.2}], "energy_above_that_mixture_meV_per_atom": -55}, "measured": ["The measured magnetic order of its Mn atoms is antiferromagnetic, with k = (0, 0, 1/2) for the Mn moments, by neutron scattering (quoted by Sakai et al., arXiv:2601.20281, 2026).", "The measured Néel temperature of its Mn atoms is about 265 K, by magnetisation and neutron diffraction (Welter et al., Journal of Alloys and Compounds, 1994).", "The measured direction of the moments is in the basal plane, in the orthorhombic phase below about 80 K, at 2 K, by neutron diffraction (Welter et al., Journal of Alloys and Compounds, 1994). The calculation holds the 4f electrons of Pr in the core, and so leaves out their moments.", "A real order can be non-collinear, or repeat over a longer distance than any of the few arrangements that are calculated."], "notes_on_the_results": {"notes": ["Another structure of this formula, one built by analogy in space group Pnma, lies 46 meV per atom above the crystal."]}, "run_times": {"relaxation_and_ground_state": ["The learned potential PET-OMat, first guess at the structure, which DFT may not use (6 atoms): 9 s on 4 vCPUs (AMD EPYC).", "Our DFT code, r²SCAN single point, 24 runs: from 9 s (6 atoms, 384 k-points, light settings) to 26 s (12 atoms, 196 k-points, spin-polarised, light settings) on 4 vCPUs (AMD EPYC), summing to 6.2 min.", "Our DFT code, r²SCAN single point, 13 runs (spin-polarised): from 10 s (12 atoms, 192 k-points, light settings) to 37 s (24 atoms, 128 k-points, light settings) on 16 vCPUs (AMD EPYC), summing to 4.1 min.", "Our DFT code, r²SCAN relaxation, 12 runs (spin-polarised): from 10 s (6 atoms, 300 k-points, 7 steps) to 63 s (24 atoms, 105 k-points, 7 steps) on 16 vCPUs (AMD EPYC), summing to 5.2 min.", "Our DFT code, r²SCAN single point with band energies (12 atoms, 392 k-points, bands at 103 k-points, spin-polarised): 27 s on 16 vCPUs (AMD EPYC).", "Together these used 3.0 vCPU-hours."]}}